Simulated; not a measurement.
{"formula": "Cs2Sc2HfSe6", "space_group": "C2/m", "property": "refractive index and optical absorption", "method": {"name": "r²SCAN+rVV10 by independent particles, moved to HSE06's gap, without excitons, local fields, phonons or spin–orbit coupling", "program": "dft", "known_error": "In our tests on 54 crystals with direct gaps over 1.2 eV, it missed the refractive index measured below the gap by 3% on average, while Abbe numbers were about a quarter too high, and absorption near the edge was often only half the measured."}, "notes": ["The onsets share the error of HSE06's gap. In our tests on 150 semiconductors to which it gave 1 to 4 eV, HSE06 missed the measured gap by 0.3 eV on average, and was up to about 1 eV too narrow in ionic ones.", "Coordinates of k are in the reciprocal axes of the conventional cell.", "The remaining notes are on the crystal's structure and ground state.", "The gap in r²SCAN+rVV10 is typically 20 to 30% too narrow, by our tests.", "With spin–orbit coupling a gap in r²SCAN+rVV10 is usually too narrow, so it needn't be nearer the real one than the gap without."], "caution": "Some of these results are doubtful; see the notes after them.", "structure": {"cell": {"a": 6.748, "b": 11.689, "c": 8.758, "beta": 105.15}, "sites": [["Cs", "4g", 0, 0.1675, 0], ["Sc", "4h", 0, 0.3327, 0.5], ["Hf", "2c", 0, 0, 0.5], ["Se", "4i", 0.2707, 0, 0.3226], ["Se", "8j", 0.2262, 0.1633, 0.678]], "relaxed_in": "r²SCAN+rVV10", "starting_structure": "a calculated one from the Alexandria database"}, "values": {"refractive_index_at_long_wavelengths": 2.44, "electronic_permittivity": 5.95, "refractive_index_at_589_nm": 2.69, "refractive_index_at_589_nm_by_polarisation": {"perpendicular to the ab plane": 2.45, "along a": 2.8, "along b": 2.8}, "birefringence_at_long_wavelengths": 0.206, "birefringence_at_589_nm": 0.354, "abbe_number": null, "onset_of_direct_absorption_at_1_per_μm_eV": 2.79, "onset_above_band_gap_eV": 0.79, "onset_of_direct_absorption_at_10_per_μm_eV": 2.87, "direct_absorption_at_589_nm_per_μm": 0, "efficiency_of_an_ideal_solar_cell_0.5_μm_thick_by_direct_absorption_percent": 4.8}, "ground_state": {"method": "r²SCAN+rVV10", "program": "dft", "energy_above_hull_meV_per_atom": 0, "magnetic_order": "none"}, "notes_on_the_results": {"notes": ["Every transition is moved up by 0.58 eV, which makes the least direct gap 2.79 eV, as in HSE06. The band gap in HSE06 is 2.00 eV, and without phonons nothing is absorbed between the two.", "The transition across r²SCAN+rVV10's least direct gap, at a point near k = (0, 0.89, 0), is weak: its Kane energy 2|p|²/m is 0.02 eV, as a mean over polarisations. The first transition at that point whose mean Kane energy is 1 eV or more lies 0.58 eV higher. But absorption is strong just above that gap, so the transition across the least direct gap doesn't describe the edge.", "Some polarisation reaches 1 per μm at 2.79 eV, and at 3.04 eV all of them do, a spread of 0.25 eV. The first polarisation lies along b and the last perpendicular to the ab plane, 90° apart.", "Up to 10 eV, the mean ε₂, smoothed by 0.1 eV, has peaks of 9.7 at 3.4 eV, 7.5 at 5.4 eV and 5.1 at 8.0 eV.", "The mean index rises by 0.3009 from 656 to 486 nm, for an Abbe number of 5.6, which doesn't count, since with phonons the crystal would absorb some of that light across its indirect gap.", "Sunlight (AM1.5G) offers 14.5 mA/cm² above the band gap of 2.00 eV, of which a film 500 nm thick on a mirror, with no reflection at its front, absorbs 3.1 by direct transitions. With only the radiative loss of a perfect absorber with that gap, a film's efficiency would be 4.8%. With so indirect a gap a real film also absorbs with a phonon's help, as silicon does, and could be far more efficient.", "Spin–orbit coupling, which is left out, narrows the least direct gap by 0.16 eV, and may move the onsets by as much."]}, "run_times": {"this_property": ["HSE06 single point with band energies (11 atoms, 45 k-points, bands at 7 k-points): 46 s on 16 vCPUs (Intel Xeon).", "r²SCAN+rVV10 single point with independent-particle optics (11 atoms, 60 k-points, 30-point k-mesh for the optics, 155 bands, k·p interpolation between the k-points): 48 s on 4 vCPUs (AMD EPYC).", "r²SCAN+rVV10 single point with independent-particle optics (11 atoms, 60 k-points, 1 k-point for the optics, 37 empty bands): 29 s on 4 vCPUs (AMD EPYC).", "Together these used 17 vCPU-minutes."]}}